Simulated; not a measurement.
{"formula": "MgO", "space_group": "Fm-3m", "property": "the optical frequencies, with the atoms that move in each", "method": {"name": "lattice dynamics at Γ, starting from the crystal as relaxed in r²SCAN+rVV10", "program": "our DFT code", "run_in": "r²SCAN+rVV10", "as_run": ["Our DFT code calculated the vibrations at Γ from displacements in r²SCAN+rVV10, for the relaxed crystal."], "in_general": "The harmonic frequencies at the zone centre of the primitive cell are calculated in the ground state's own method and magnetic order, for a metal or an insulator. They leave out the longitudinal shift, anharmonicity and the rest of the zone, so they can't show that a crystal is stable. Against 15 or more crystals' measurements, r²SCAN's and HSE06's highest frequency was typically 2 or 3% off, more if soft. Our DFT code gives the force constants, or VASP the forces on displaced atoms, from which our own scripts take them. The scripts impose the crystal's symmetry and the acoustic sum rule, and find the modes."}, "notes": ["Our DFT code calculated the vibrations at Γ from displacements in r²SCAN+rVV10, for the relaxed crystal."], "structure": {"cell": {"a": 4.195}, "sites": [["Mg", "4a", 0, 0, 0], ["O", "4b", 0.5, 0.5, 0.5]], "relaxed_in": "r²SCAN+rVV10", "starting_structure": "a measured one from the Crystallography Open Database"}, "values": {"lowest_optical_vibration_at_Γ_in_cm⁻¹": 406, "highest_vibration_at_Γ_without_the_longitudinal_shift_in_cm⁻¹": 406}, "notes_on_the_results": {"notes": ["Optical vibrations at Γ in cm⁻¹: 406 (×3). Its kinetic energy is 60% O and 40% Mg. In a polar crystal these are the transverse frequencies.", "Each element's frequency in cm⁻¹, if one of its atoms moved in every primitive cell, all in step, with the other atoms held, as a root mean square over sites and directions: Mg 256 and O 315. That leaves out the forces between an atom and its own copies, the nearest 3.0 Å away, so an atom that moved alone could be far faster. The root mean square of all the frequencies at Γ, with the three acoustic ones as zero, is 287 cm⁻¹."]}, "run_times": {"this_calculation": ["Our DFT code, r²SCAN+rVV10 finite-difference Γ-point phonons with their ground state (2 atoms, 8×8×8 k-mesh): 11 s on 4 vCPUs (Intel Xeon)."]}}